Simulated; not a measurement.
{"fragment": "CHCCCHC", "formula": "C5H2", "face": "C49-TiSi₂(021)", "about": "Part of a network of reactions for the thermal atomic layer deposition of TiSi2 on itself. The slab was cut from the crystal at rev-vdW-DF2's lattice (a = 3.537, b = 13.585, c = 3.572 Å), and is 8.6 Å thick, with its lowest 56% of atoms held and Si outermost. In rev-vdW-DF2 it had the lowest surface energy, by only 0.1%, of 34 endings of 9 low-index faces that aren't polar, each in its smallest cell, at chemical potentials midway between those of the film's equilibria with its two neighbouring solids. In rev-vdW-DF2's tests of this slab with Cl, CO and an adatom, a finer k-mesh than the energies' moved an energy of adsorption by up to 0.010 eV (0.7%), a wider cell (where the site was the same) by 0.01 eV (0.8%), and more held layers by 0.04 eV (3.3%), where the percentages are of those energies' mean size. By rev-vdW-DF2's static energies this ending would take up more Si even at the film's Si-poor limit, so a lone fragment here binds to a face that would probably be partly covered. The solid TiSi2 of a cycle's reactions is the usual form, against which this one's static energy is -0.015 eV an atom in rev-vdW-DF2. The film is taken to be this form of the crystal, though it may grow in another, or be amorphous.", "method": "Plane-wave PAW DFT. rev-vdW-DF2 made the structures and vibrations, from starts that learned potentials proposed, and r²SCAN+rVV10, optB88-vdW and RPBE are single points on those structures. optB88-vdW is close kin to rev-vdW-DF2, so their agreement shows little, and RPBE has no dispersion, so it binds large fragments too weakly. A star marks what is adsorbed. Each fragment is alone in its cell on a clean face, where a film that grows is crowded and rough. Energies are electronic, with no zero-point energy unless they say so. The slab is Ti30Si60, with its lowest 50 atoms held, in a cell of 1.36 nm² by 25 Å, with a dipole correction. Its k-mesh is 2×2 shifted for structures and 3×3 for energies, which are extrapolated from a Gaussian smearing of 0.2 eV. Each energy had a search for lower electronic states. rev-vdW-DF2's also tested for a magnet, and the other methods have spin only where it found one. Free molecules and solids were relaxed in rev-vdW-DF2 too, in cells and meshes of their own, and each method has one cutoff for them and the slab. Atoms count as bonded within 1.22 times the sum of their covalent radii plus 0.1 Å, and hollows of different stacking aren't told apart. Wavenumbers are with the slab held still, so by the reduced mass the stretch of a bond to one of its atoms is too low, by up to about half where that atom is much the lighter.", "search": "The learned potential PET-MAD relaxed 112 starts, which were made by docking it at random sites. It then tried 96 changes to the lowest. Another learned potential relaxed 144 more starts. DFT relaxed 5 of the proposed structures.", "known_errors": ["Against 9 binding energies of H, O and small molecules on Ru, Rh and Ir, derived from measurements, the mean absolute error was 0.33 eV (29% of the mean size) in rev-vdW-DF2, 0.49 (43%) in r²SCAN+rVV10, 0.33 (29%) in optB88-vdW and 0.29 (25%) in RPBE. In rev-vdW-DF2, all of them were too strong. RPBE's error is mostly that of NH₃ and two alkanes, which it binds too weakly or not at all. In rev-vdW-DF2, 7 differences between them of over 0.2 eV (0.61 on average) were 25% off, and 100% had the right sign. So rev-vdW-DF2 missed our pass mark (0.2 eV and 25%, with differences under 50% off and 85% right in sign). Trends between faces are barely tested. No measured case had a halogen, a precursor or a large ligand, or was on Mo or a compound.", "A random 75 early fragments were searched again, about three times as hard and from another seed. In rev-vdW-DF2 that found a state over 0.1 eV lower (3% of a mean formation energy) in 6 of them, by at most 0.8 eV. The larger ones among them had had about 50 to 65 starts on PET-MAD, where later ones have 112."], "first_starts_that_became_something_else_on_PET-MAD": {"cyclo[C(CHC)CCH]*": 1, "CHCHCCC*": 1, "cyclo[C(CH)CCHC]*": 1, "cyclo[C(CCH)CCH]*": 1, "others": 2}, "formation_energy_eV": {"reaction": "5 CH4(g) → CHCCCHC* + 9 H2(g)", "rev-vdW-DF2": 6.28, "r²SCAN+rVV10": 7.1, "optB88-vdW": 6.28, "RPBE": 8.06, "range": "1.78 eV, 26% of their mean size (0.82 eV without RPBE)", "signs": "agree"}, "in_rev-vdW-DF2": {"bonded": "C to 2 Si and 2 Ti; C to 1 Ti; C to 1 Si and 1 Ti (×2); C to 1 Si and 2 Ti", "bonds_to_the_slab_Å": {"C1–Si(s)": [1.92, 1.95], "C1–Ti(s)": [2.31, 2.57], "C2–Ti(s)": [2.21], "C4–Si(s)": [1.94], "C4–Ti(s)": [2.2], "C5–Si(s)": [1.95], "C5–Ti(s)": [2.47, 2.56], "C6–Si(s)": [1.86], "C6–Ti(s)": [2.17]}, "own_bonds_Å": {"C1–C2": 1.46, "C2–H3": 1.1, "C2–C4": 1.45, "C4–C5": 1.47, "C5–C6": 1.47, "C6–H7": 1.1}, "bader_charge_e": -4.12, "bader_charges_e": {"C1": -1.53, "C2": -0.15, "H3": 0.03, "C4": -0.75, "C5": -0.79, "C6": -0.99, "H7": 0.06}, "work_function_eV": {"clean": 4.95, "with_it": 4.73}, "d_band_centre_of_the_bonded_atoms_when_clean_eV": 1.01, "largest_move_of_a_slab_atom_Å": 0.99, "wavenumbers_cm-1": "254 317 344 358 416 462 484 542 600 629 650 763 770 914 1061 1105 1125 1203 1268 3011 3024", "poses_and_their_eV_above_it_on_the_structures_mesh": [["C to 2 Si and 2 Ti; C to 1 Ti; C to 1 Si and 1 Ti (×2); C to 1 Si and 2 Ti", 0.0], ["C to 2 Si and 2 Ti; C to 1 Ti; C to 1 Si; C to 1 Si and 1 Ti (×2)", 0.25], ["C to 1 Si and 2 Ti; C to 1 Ti; C to 1 Si and 1 Ti (×3)", 0.42], ["C to 1 Si and 2 Ti; C to 1 Ti; C to 1 Si and 1 Ti (×2)", 0.8]], "structure_Å": "C1 0.00 0.00 0.51; C2 -0.63 -1.26 0.87; H3 -0.05 -2.14 1.17; C4 -2.07 -1.36 0.75; C5 -2.73 -0.06 0.66; C6 -4.18 0.17 0.71; H7 -4.54 0.84 1.50; Ti(s) 0.93 1.49 -1.37; Ti(s) -1.22 -0.91 -1.23; Si(s) -1.41 1.35 0.39; Si(s) 1.89 -0.21 0.28; Si(s) -2.86 -2.83 -0.25; Ti(s) -3.80 1.28 -1.12; Si(s) -5.42 -0.76 -0.31"}, "notes_on_the_results": {"doubts": ["It moves an atom of the slab by 0.99 Å, so it doesn't simply lie on the face as that was cut."]}, "run_times": ["a search for a fragment's poses with the learned potential PET-MAD (97 atoms): 561 s on 16 vCPUs (AMD EPYC).", "relaxations with a learned potential, and not DFT (97 atoms): 25 s on one shared H100.", "rev-vdW-DF2 relaxation of a slab, 6 runs (90 to 97 atoms): 52 to 205 s each on 16 vCPUs (AMD EPYC, Intel Xeon).", "rev-vdW-DF2 single point on a slab, with a search for lower electronic states, 3 runs (90 to 97 atoms): 31 to 499 s each on 16 vCPUs (AMD EPYC, Intel Xeon).", "r²SCAN+rVV10 single point on a slab, with a search for lower electronic states, 2 runs (90 to 97 atoms): 119 to 170 s each on 16 vCPUs (AMD EPYC).", "optB88-vdW single point on a slab, with a search for lower electronic states, 2 runs (90 to 97 atoms): 33 to 56 s each on 16 vCPUs (AMD EPYC).", "RPBE single point on a slab, with a search for lower electronic states, 2 runs (90 to 97 atoms): 43 to 44 s each on 16 vCPUs (AMD EPYC).", "rev-vdW-DF2 force constants of an adsorbate by finite differences in the DFT code, 2 runs (97 atoms): 269 to 722 s each on 16 vCPUs (AMD EPYC, Intel Xeon)."]}